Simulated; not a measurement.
{"formula": "RbHgIF2", "space_group": "P2_1/m", "property": "effective masses", "method": {"name": "r²SCAN+rVV10 without spin–orbit coupling or phonons, as the bare bands' conductivity masses, averaged over each edge's carriers at 300 K", "program": "The DFT code and BoltzTraP2 26.3.1", "known_error": "We have no test on bands as narrow as its holes', whose masses depend strongly on the functional, and whose real carriers often hop as small polarons, while in our tests the electrons' masses of 12 semiconductors were 8% off HSE06's."}, "notes": ["A carrier's mass is the harmonic mean over directions.", "The distance to the next band is the least at one k-point, among the states within 0.1 eV of the edge.", "Spin–orbit coupling on its heavy atoms can change the masses markedly.", "Coordinates of k are in the reciprocal axes of the conventional cell.", "The remaining notes are on the crystal's structure and ground state.", "The gap of a halide in r²SCAN+rVV10 is typically 25 to 35% too narrow, by our tests.", "With spin–orbit coupling a gap in r²SCAN+rVV10 is usually too narrow, so it needn't be nearer the real one than the gap without."], "structure": {"cell": {"a": 6.721, "b": 4.864, "c": 8.299, "beta": 97.08}, "sites": [["Rb", "2e", 0.1768, 0.25, 0.4003], ["Hg", "2e", 0.1732, 0.25, 0.9086], ["I", "2e", 0.5197, 0.25, 0.7924], ["F", "2e", 0.9676, 0.25, 0.6637], ["F", "2e", 0.968, 0.25, 0.085]], "relaxed_in": "r²SCAN+rVV10", "starting_structure": "a calculated one from the Alexandria database"}, "values": {"electron_mass_mₑ": 0.59, "electron_masses_by_direction_mₑ": {"at 7° from a": 0.35, "along b": 0.73, "at 7° from the normal to the ab plane": 1.1}, "electron_density_of_states_mass_mₑ": 0.63, "effective_density_of_conduction_states_at_300_K_per_cm3": 1.3e+19, "conduction_bottom_at": "Γ", "distance_to_the_next_conduction_band_eV": 1.4, "hole_mass_mₑ": 7.3, "hole_masses_by_direction_mₑ": {"along b": 4.0, "along c": 8.0, "normal to the bc plane": 30}, "hole_density_of_states_mass_mₑ": 15, "effective_density_of_valence_states_at_300_K_per_cm3": 1.4e+21, "valence_top_at": "zone-boundary point k = (0.5, 0, 0)", "distance_to_the_next_valence_band_eV": 0.0}, "ground_state": {"method": "r²SCAN+rVV10", "program": "dft", "energy_above_hull_meV_per_atom": 37, "magnetic_order": "none"}, "run_times": {"this_property": ["r²SCAN+rVV10 single point with band energies, 6 runs (10 atoms, 36 k-points): from 6 s (bands at 56 k-points) to 22 s (bands at 320 k-points) on 16 vCPUs (Intel Xeon), summing to 82 s.", "r²SCAN+rVV10 single point with band energies (10 atoms, 36 k-points, bands at 1 k-point): 15 s on 4 vCPUs (Intel Xeon).", "BoltzTraP2, band interpolation and Boltzmann transport (10 atoms, 5 bands, 651 irreducible k-points): 25 s on 4 vCPUs (Intel Xeon).", "Together these used 25 vCPU-minutes."]}}